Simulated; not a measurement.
{"material": "amorphous Ga₀.₇Al₀.₃O₀.₉₁N₀.₃₉ on InAlAs₂", "family": "amorphous insulators on silicon, germanium and other cubic channels", "design": {"channel": "InAlAs2", "host": "Ga", "guest": "Al", "share": 0.3, "nitrogen": 0.3}, "what": "one cell of amorphous Ga₀.₇Al₀.₃O₀.₉₁N₀.₃₉", "formula": "Al17Ga39N22O51", "method": "Quenched from the melt with the learned potential PET-MAD, which also gave the vibrations, and relaxed with its cell in r²SCAN (our DFT code). The gap with vibrations is from one snapshot, so its difference from the gap at rest is noisy. A gap is at Γ. It passes over one filled level for every 20 anions, and up to as many empty ones that are spread over fewer than ten atoms. The optical permittivity is from r²SCAN in VASP.", "check_against_measurements": {"summary": "This method failed its check, against internal photoemission from one group on 12 channels and photoemission from seven groups on silicon. Between channels, a change in the insulator's conduction edge over the channel's valence edge was 0.68 eV off (root mean square), where 0.5 was allowed and predicting no change gives 0.70. A change of insulator was 0.69 eV off for electrons, against 0.64, and 0.87 for holes, against 0.92. Without silica, both were about twice as far off as predicting no change. Against internal photoemission, the conduction edges of insulators other than silica lay 0.5 eV too low on silicon, on average, and 0.5 eV too high on germanium. Barriers for holes were 0.7 eV too high on average, and Al₂O₃'s and HfO₂'s on silicon 0.9 to 2.3 eV too high. Nine of the alloy channels weren't compared, SiGe among them. The channel's gap, which the barrier for electrons subtracts, is unchecked, as are the density, the permittivity and the bonds.", "properties": {}}, "caveats": ["By our own rule, a cell is partly crystallised if its cations' strongest Bragg peak is over half a perfect crystal's. Glassy ones have 0.15 to 0.4 of it, and some lie between.", "The hybrid's gaps of these glasses can miss those of real films by about 2 eV either way. Silica's is 9.9 eV against a measured 8.9 (Afanas'ev and Stesmans, 2000)."], "quench_ps": 15.0, "partly_crystallised": false, "density_g_cm3": 4.531, "optical_permittivity_zz": 3.747, "gap_ev": {"r2scan": 2.41, "hse06": 3.351, "dielectric_dependent_pbe0": 4.225, "dielectric_dependent_pbe0_with_vibrations": 3.974}, "cations": {"Al": {"anions_around": 4.353, "median_bond_angstrom": 1.814}, "Ga": {"anions_around": 4.128, "median_bond_angstrom": 1.909}}, "largest_force_left_ev_angstrom": 0.011, "structure_from_learned_potential": {"lattice_angstrom": [[11.649, 0.0, 0.0], [0.0, 11.649, 0.0], [0.0, 0.0, 11.649]], "sites_fractional": [["O", 0.7119, 0.4392, 0.2022], ["O", 0.0297, 0.9006, 0.1641], ["N", 0.3956, 0.0818, 0.3216], ["Ga", 0.7908, 0.4614, 0.3532], ["N", 0.5209, 0.3154, 0.3338], ["Ga", 0.2371, 0.5021, 0.5553], ["N", 0.6632, 0.8608, 0.6068], ["N", 0.9101, 0.9604, 0.5441], ["Ga", 0.3842, 0.9406, 0.2246], ["O", 0.6507, 0.1625, 0.1744], ["O", 0.2725, 0.3469, 0.9138], ["N", 0.1407, 0.1902, 0.4039], ["O", 0.6561, 0.7078, 0.1748], ["N", 0.9164, 0.1359, 0.0501], ["Ga", 0.0, 0.8262, 0.5372], ["O", 0.9464, 0.4999, 0.7211], ["O", 0.4577, 0.686, 0.028], ["Ga", 0.9959, 0.443, 0.9659], ["O", 0.8069, 0.7151, 0.7834], ["Ga", 0.1425, 0.8541, 0.2787], ["Ga", 0.9293, 0.0224, 0.1675], ["Ga", 0.193, 0.3307, 0.3404], ["O", 0.2629, 0.5182, 0.7095], ["Ga", 0.1815, 0.0732, 0.7757], ["Ga", 0.5663, 0.4855, 0.7187], ["Al", 0.9941, 0.2519, 0.1624], ["Ga", 0.648, 0.0177, 0.2491], ["Ga", 0.478, 0.0608, 0.4643], ["Al", 0.8679, 0.8333, 0.8606], ["O", 0.1416, 0.8286, 0.6202], ["N", 0.9449, 0.3943, 0.1103], ["Al", 0.5691, 0.5736, 0.4972], ["Al", 0.1943, 0.6227, 0.9771], ["Ga", 0.5829, 0.2139, 0.6423], ["O", 0.1916, 0.9473, 0.4024], ["Ga", 0.238, 0.9494, 0.5556], ["O", 0.5101, 0.4206, 0.0856], ["Ga", 0.0017, 0.492, 0.2272], ["Ga", 0.6649, 0.2293, 0.3763], ["Al", 0.2654, 0.2958, 0.0542], ["O", 0.6419, 0.5315, 0.3752], ["N", 0.7644, 0.824, 0.3682], ["O", 0.032, 0.3483, 0.3049], ["Ga", 0.4143, 0.2295, 0.2371], ["N", 0.2688, 0.3606, 0.4884], ["Al", 0.9833, 0.2805, 0.7336], ["Ga", 0.3557, 0.636, 0.7667], ["N", 0.8946, 0.6966, 0.5509], ["Ga", 0.8346, 0.5633, 0.8102], ["Al", 0.5374, 0.7793, 0.102], ["Al", 0.9432, 0.5476, 0.5787], ["O", 0.2487, 0.7061, 0.8594], ["O", 0.1165, 0.6968, 0.0776], ["N", 0.0255, 0.8455, 0.8676], ["Ga", 0.5528, 0.2458, 0.0372], ["Ga", 0.9875, 0.0774, 0.6145], ["Ga", 0.0303, 0.8129, 0.0256], ["O", 0.0822, 0.5318, 0.5176], ["Al", 0.1919, 0.4115, 0.8082], ["Al", 0.3738, 0.683, 0.355], ["N", 0.967, 0.235, 0.5568], ["O", 0.4526, 0.1972, 0.5525], ["O", 0.4637, 0.541, 0.833], ["O", 0.6652, 0.0922, 0.6712], ["O", 0.0058, 0.1271, 0.7715], ["Ga", 0.7556, 0.7277, 0.6299], ["N", 0.1704, 0.0865, 0.6174], ["O", 0.3098, 0.7972, 0.2713], ["O", 0.6392, 0.6104, 0.6246], ["Ga", 0.8202, 0.3119, 0.5688], ["Ga", 0.7852, 0.4202, 0.0672], ["Al", 0.1644, 0.2397, 0.5591], ["Ga", 0.228, 0.0837, 0.3307], ["O", 0.8361, 0.4605, 0.5167], ["N", 0.4102, 0.945, 0.5651], ["O", 0.4153, 0.5629, 0.2672], ["O", 0.1574, 0.5416, 0.2635], ["Ga", 0.7556, 0.9442, 0.4859], ["O", 0.4188, 0.9491, 0.0459], ["O", 0.0149, 0.3119, 0.8813], ["Al", 0.7115, 0.3335, 0.8264], ["O", 0.8254, 0.2944, 0.7343], ["Ga", 0.4319, 0.3398, 0.4761], ["O", 0.8151, 0.2922, 0.3656], ["O", 0.2731, 0.6306, 0.4561], ["Ga", 0.5138, 0.8131, 0.5557], ["O", 0.538, 0.8839, 0.23], ["O", 0.4841, 0.4679, 0.5678], ["O", 0.6988, 0.484, 0.8081], ["Ga", 0.1537, 0.8189, 0.784], ["N", 0.2912, 0.3456, 0.2137], ["Ga", 0.2995, 0.0608, 0.0346], ["O", 0.2733, 0.9289, 0.7761], ["N", 0.6435, 0.06, 0.4076], ["Al", 0.9753, 0.2289, 0.3935], ["N", 0.0459, 0.7682, 0.3796], ["O", 0.8593, 0.5275, 0.9607], ["Ga", 0.8842, 0.7158, 0.3761], ["Ga", 0.0442, 0.1631, 0.9495], ["O", 0.1346, 0.323, 0.6934], ["N", 0.3973, 0.1971, 0.0724], ["O", 0.5251, 0.9455, 0.8089], ["O", 0.4252, 0.7533, 0.6888], ["N", 0.7069, 0.3029, 0.9814], ["O", 0.6687, 0.2893, 0.5315], ["O", 0.9572, 0.1399, 0.2692], ["O", 0.8688, 0.7878, 0.0117], ["Ga", 0.6335, 0.7481, 0.3294], ["Al", 0.546, 0.9706, 0.9577], ["O", 0.2938, 0.5357, 0.0523], ["Ga", 0.1194, 0.6287, 0.396], ["Al", 0.2934, 0.5013, 0.1995], ["O", 0.6291, 0.8597, 0.0144], ["Al", 0.6671, 0.9616, 0.7351], ["O", 0.2363, 0.0036, 0.181], ["N", 0.8989, 0.5731, 0.3097], ["N", 0.5095, 0.7107, 0.4315], ["Ga", 0.4503, 0.536, 0.9959], ["O", 0.7751, 0.9427, 0.8323], ["O", 0.5736, 0.321, 0.7566], ["Ga", 0.5572, 0.4553, 0.2444], ["N", 0.1852, 0.0885, 0.9287], ["Ga", 0.7566, 0.1513, 0.0297], ["Al", 0.4088, 0.9027, 0.7247], ["O", 0.6154, 0.1022, 0.9637], ["O", 0.1259, 0.2385, 0.0889], ["Ga", 0.7554, 0.8186, 0.108], ["O", 0.7785, 0.964, 0.1701], ["O", 0.1159, 0.5179, 0.8991]]}, "structure_after_r2scan": {"lattice_angstrom": [[11.339, -0.036, 0.088], [-0.036, 11.963, 0.178], [0.088, 0.178, 11.627]], "sites_fractional": [["O", 0.7207, 0.4454, 0.2153], ["O", 0.0366, 0.9003, 0.1665], ["N", 0.394, 0.0925, 0.3334], ["Ga", 0.7993, 0.4627, 0.362], ["N", 0.5279, 0.3194, 0.3362], ["Ga", 0.2323, 0.4966, 0.5539], ["N", 0.6635, 0.8595, 0.59], ["N", 0.9104, 0.9562, 0.5308], ["Ga", 0.3795, 0.9474, 0.259], ["O", 0.6536, 0.1671, 0.1646], ["O", 0.2813, 0.3438, 0.9135], ["N", 0.1432, 0.1939, 0.4029], ["O", 0.6177, 0.7161, 0.1743], ["N", 0.9301, 0.1363, 0.0545], ["Ga", 0.9966, 0.8206, 0.5325], ["O", 0.9405, 0.5225, 0.7334], ["O", 0.4461, 0.7158, 0.0084], ["Ga", 0.9879, 0.4337, 0.9559], ["O", 0.7892, 0.7219, 0.7924], ["Ga", 0.1419, 0.8498, 0.2848], ["Ga", 0.9361, 0.023, 0.1727], ["Ga", 0.1988, 0.3326, 0.3373], ["O", 0.2651, 0.5118, 0.707], ["Ga", 0.1751, 0.0639, 0.7763], ["Ga", 0.5585, 0.4821, 0.7255], ["Al", 0.9975, 0.2512, 0.1649], ["Ga", 0.6411, 0.0292, 0.2422], ["Ga", 0.4796, 0.0658, 0.4725], ["Al", 0.8459, 0.8323, 0.8798], ["O", 0.1342, 0.8305, 0.6201], ["N", 0.9438, 0.3879, 0.1062], ["Al", 0.5652, 0.574, 0.505], ["Al", 0.1853, 0.6157, 0.974], ["Ga", 0.5859, 0.2118, 0.6511], ["O", 0.1888, 0.9513, 0.3967], ["Ga", 0.2332, 0.9507, 0.5529], ["O", 0.5265, 0.4583, 0.0868], ["Ga", 0.0044, 0.4868, 0.2142], ["Ga", 0.6692, 0.2305, 0.3834], ["Al", 0.2787, 0.2946, 0.0543], ["O", 0.6491, 0.5493, 0.3799], ["N", 0.7614, 0.8117, 0.3365], ["O", 0.035, 0.346, 0.2991], ["Ga", 0.4236, 0.2323, 0.2392], ["N", 0.2683, 0.3598, 0.4877], ["Al", 0.9872, 0.2594, 0.7378], ["Ga", 0.3477, 0.6354, 0.7637], ["N", 0.8851, 0.6948, 0.5475], ["Ga", 0.8225, 0.5748, 0.8212], ["Al", 0.5158, 0.8153, 0.0863], ["Al", 0.9348, 0.5501, 0.5876], ["O", 0.2312, 0.6992, 0.851], ["O", 0.0995, 0.6818, 0.0739], ["N", 0.0098, 0.8459, 0.874], ["Ga", 0.5625, 0.2257, 0.0285], ["Ga", 0.9877, 0.0705, 0.606], ["Ga", 0.0219, 0.8067, 0.0323], ["O", 0.0729, 0.5221, 0.5234], ["Al", 0.1963, 0.404, 0.808], ["Al", 0.3663, 0.6779, 0.357], ["N", 0.9693, 0.2296, 0.5578], ["O", 0.4533, 0.1966, 0.5605], ["O", 0.4605, 0.5488, 0.8352], ["O", 0.6772, 0.0933, 0.6565], ["O", 0.0027, 0.1117, 0.7684], ["Ga", 0.7477, 0.7278, 0.6343], ["N", 0.1694, 0.0832, 0.6145], ["O", 0.3086, 0.799, 0.279], ["O", 0.6312, 0.6127, 0.6316], ["Ga", 0.8244, 0.3106, 0.5722], ["Ga", 0.7779, 0.4192, 0.0729], ["Al", 0.1654, 0.2368, 0.5586], ["Ga", 0.2225, 0.0894, 0.3259], ["O", 0.8306, 0.4593, 0.5262], ["N", 0.4066, 0.9438, 0.5632], ["O", 0.4144, 0.5632, 0.2726], ["O", 0.16, 0.5335, 0.2594], ["Ga", 0.7567, 0.9387, 0.4645], ["O", 0.4437, 0.9497, 0.0103], ["O", 0.0181, 0.3017, 0.8816], ["Al", 0.7141, 0.3369, 0.829], ["O", 0.831, 0.2962, 0.7377], ["Ga", 0.435, 0.337, 0.48], ["O", 0.8215, 0.2954, 0.3709], ["O", 0.2608, 0.6226, 0.4541], ["Ga", 0.5058, 0.8125, 0.5518], ["O", 0.5297, 0.9105, 0.2204], ["O", 0.4873, 0.4606, 0.5713], ["O", 0.6947, 0.4817, 0.8101], ["Ga", 0.1383, 0.8162, 0.7849], ["N", 0.3029, 0.3483, 0.2095], ["Ga", 0.3247, 0.0548, 0.0273], ["O", 0.2621, 0.9231, 0.7769], ["N", 0.646, 0.0629, 0.4024], ["Al", 0.9768, 0.2296, 0.3932], ["N", 0.0472, 0.7604, 0.3821], ["O", 0.8541, 0.5266, 0.9669], ["Ga", 0.8838, 0.7108, 0.3718], ["Ga", 0.0671, 0.1668, 0.9631], ["O", 0.1373, 0.3145, 0.6953], ["N", 0.408, 0.1954, 0.0754], ["O", 0.5287, 0.9502, 0.7885], ["O", 0.4184, 0.7558, 0.6888], ["N", 0.7111, 0.3039, 0.9843], ["O", 0.6694, 0.2884, 0.5351], ["O", 0.9579, 0.1395, 0.2735], ["O", 0.8572, 0.7894, 0.0335], ["Ga", 0.6293, 0.7155, 0.3298], ["Al", 0.5897, 0.9671, 0.9287], ["O", 0.2972, 0.5441, 0.0493], ["Ga", 0.1, 0.6111, 0.3898], ["Al", 0.2998, 0.5009, 0.1941], ["O", 0.6462, 0.8659, 0.0215], ["Al", 0.669, 0.9607, 0.7105], ["O", 0.2526, 0.009, 0.1775], ["N", 0.9207, 0.5671, 0.3202], ["N", 0.5009, 0.7066, 0.4378], ["Ga", 0.4597, 0.568, 0.9995], ["O", 0.7498, 0.9377, 0.8342], ["O", 0.5741, 0.3164, 0.762], ["Ga", 0.5585, 0.4619, 0.2438], ["N", 0.2033, 0.0919, 0.9255], ["Ga", 0.7715, 0.1562, 0.0281], ["Al", 0.4025, 0.8996, 0.7262], ["O", 0.6369, 0.1047, 0.9492], ["O", 0.1366, 0.2376, 0.0954], ["Ga", 0.7479, 0.8219, 0.1455], ["O", 0.7802, 0.9758, 0.1746], ["O", 0.1184, 0.505, 0.8996]]}, "run_times": ["r²SCAN and HSE06 on the channel's crystal in our DFT code (8 atoms): 322 s on 16 vCPUs (Intel Xeon).", "melt, quench and vibrations of the glass with PET-MAD, 6 runs (129 atoms): 3,050 to 4,004 s each on 4 vCPUs (AMD EPYC).", "r²SCAN relaxation of the glass in our DFT code, 6 runs (129 atoms): 147 to 541 s each on 16 vCPUs (AMD EPYC, Intel Xeon).", "levels of the glass in our DFT code, once with HSE06 and twice with dielectric-dependent PBE0, 6 runs (129 atoms): 323 to 1,130 s each on 16 vCPUs (AMD EPYC, Intel Xeon).", "melt and quench of the insulator on the channel with PET-MAD, 10 runs (276 atoms): 1,274 to 2,020 s each on 16 vCPUs (AMD EPYC).", "r²SCAN relaxation of the stack in our DFT code, 10 runs (276 atoms): 225 to 588 s each on 16 vCPUs (AMD EPYC, Intel Xeon)."]}